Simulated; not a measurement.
{"formula": "NiRh5Ga6", "space_group": "C2/m", "property": "electric field gradients and quadrupole couplings", "method": {"name": "r²SCAN", "program": "our DFT code", "known_error": "In our tests on 74 crystals, 83 quadrupole couplings of various elements lay typically 10% from the measured ones, and within 25% four times in five, though small ones can be far off."}, "notes": ["The gradients are for atoms at rest. Vzz is the tensor's principal value of largest size. A coupling is the size of eQVzz/h, for the isotope's tabulated quadrupole moment Q (Stone, IAEA, INDC(NDS)-0833, 2021). A site's number counts its element's sites in the structure's order.", "The gradient at Ni is less sure than the known error says. In our repeats of gradients over 0.3 × 10²¹ V/m² that passed our other checks, our DFT code's and VASP's sizes differed by over a quarter at 17 of 48 sites of Ni and 12 of 44 of Ir, against 4% of all others."], "caution": "Some of these results are doubtful; see the notes after them.", "structure": {"cell": {"a": 13.207, "b": 5.826, "c": 4.292, "beta": 104.31}, "sites": [["Ni", "2a", 0, 0, 0], ["Rh", "2b", 0, 0.5, 0], ["Rh", "4i", 0.167, 0, 0.6881], ["Rh", "4i", 0.3339, 0, 0.3365], ["Ga", "4h", 0, 0.243, 0.5], ["Ga", "8j", 0.1646, 0.2467, 0.173]], "relaxed_in": "r²SCAN", "starting_structure": "a calculated one from the Alexandria database"}, "values": {"sites": {"Ni": {"Vzz_1e21_V_per_m2": 0.52, "asymmetry": 0.64, "isotope": "61Ni", "quadrupole_coupling_size_MHz": 2.04, "highest_NQR_line_MHz": 1.09}, "Rh1": {"Vzz_1e21_V_per_m2": -3.09, "asymmetry": 0.26}, "Rh2": {"Vzz_1e21_V_per_m2": -1.77, "asymmetry": 0.83}, "Rh3": {"Vzz_1e21_V_per_m2": 2.6, "asymmetry": 0.15}, "Ga1": {"Vzz_1e21_V_per_m2": -2.87, "asymmetry": 0.35, "Vzz_axis": "at 72° to its shortest bond (to Ni)", "isotope": "69Ga", "quadrupole_coupling_size_MHz": 11.9, "highest_NQR_line_MHz": 6.06}, "Ga2": {"Vzz_1e21_V_per_m2": 2.35, "asymmetry": 0.65, "Vzz_axis": "at 88° to its shortest bond (to Rh)", "isotope": "69Ga", "quadrupole_coupling_size_MHz": 9.72, "highest_NQR_line_MHz": 5.19}}}, "ground_state": {"method": "r²SCAN", "program": "our DFT code", "energy_above_hull_meV_per_atom": 27, "magnetic_order": "none"}, "notes_on_the_results": {"notes": ["By Löwdin's projections, Ga1's p orbital along the axis of Vzz holds 0.77 electrons, and the two across it 0.73 each on average; Ga2's p orbital along the axis of Vzz holds 0.72 electrons, and the two across it 0.74 each on average. These counts move charge from anions to cations, so they compare only between sites with like neighbours, and to about 0.03 electron. In our tests an imbalance of under 0.2 electron followed the gradient poorly.", "At Ni, Rh1, Rh2 and Rh3, a coarser mesh of k-points may change the gradient by up to a quarter, or by 0.04 × 10²¹ V/m² where it is small.", "Where the asymmetry is near 1, Vzz's sign and axis say little."]}, "run_times": {"this_property": ["Our DFT code, r²SCAN single point with electric field gradients, 2 runs (12 atoms): 15 s (540 k-points) and 26 s (1,152 k-points) on 16 vCPUs (AMD EPYC).", "Our DFT code, r²SCAN single point (12 atoms, 540 k-points): 24 s on 16 vCPUs (AMD EPYC).", "Together these used 17 vCPU-minutes."]}}